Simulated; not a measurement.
{"material": "amorphous SiO₂/largely crystalline HfO₂ with an oxide layer of C, at 10.9×10¹⁴ cations/cm²", "family": "thinner and thicker dipole layers between amorphous silica and largely crystalline hafnia", "design": {"dopant": "C", "codopant": null, "share": 50, "cations": 12}, "added_cations_1e14_per_cm2": {"C": 10.88}, "method": "Learned potentials made this structure. NEP89 quenched the two films, and PET-MAD relaxed them, and then, with every mass set to 25 u, melted the middle of the stack at 5000 K, held it at 3200 K for 4.5 ps, cooled it to 1400 K in 9 ps and then to 100 K, and relaxed it. r²SCAN at 500 eV (PAW, Γ point, dipole correction) then relaxed it for up to 12 steps, towards 0.12 eV/Å. Atoms tagged 0 stayed where the potentials put them, and those tagged 2 moved as one body. The undoped stacks' and crystalline oxides' values were calculated beforehand in the DFT code, with the same PAW files. A threshold shift is the vacuum step of a blank, which is the same stack with a layer of HfO₂, less this stack's. In trials with C alone, at eight cations a cell, no chain of bonds joined the silica to the hafnia in 12 of 16 cells. The shift of such a cell is that of two separate faces with the oxide between them, and not of a bonded gate stack. About half of the carbon was free CO₂. The blank's layer has as many cations as this one. What HSE06 adds to the blank is taken from a blank with eight. No cell was tested for whether bonds still join the silica to the hafnia.", "check_against_measurements": "At this dose the method failed its check. With La, Al and Y, mean shifts from the blank were 0.37 V off, where predicting no shift gives 0.29, though the three came out in the measured order. From the stack with no layer, which wasn't the check's zero, they were 0.20 V off. The measured values were interpolated or scaled from other doses, and the other elements and quantities are unchecked at this one. No measured shift was compared for C.", "limits": "There is no silicon channel, gate metal or fixed charge, and the layer was put at the interface by hand. The potentials have no explicit long-range electrostatics. PET-MAD's energies favour large dipoles more than r²SCAN's do, so it probably exaggerates differences between layers. The slab's free faces can set its gap. The melt's height is fixed by an assumed volume for each oxide, which the added thickness mostly repeats.", "note": "This is one small glass. Its step scatters from glass to glass by 0.6 to 1.2 V, depending on the layer, so only the mean of many is a prediction. A state's shares are as the DFT code divides it among the atoms, and another division would give other shares.", "zero_of_the_shifts": "The blank only adds HfO₂ to HfO₂, which should shift nothing, yet its vacuum step lies 0.41 ± 0.05 V from that of the stack with no layer, for an unknown cause. So the zero of these shifts is unsure by about that much, and those from the blank were mostly more negative than the measured ones.", "r2SCAN": {"vacuum_step_hafnia_less_silica_eV": -0.112, "slab_gap_eV": 3.107, "highest_filled_state_shares": {"Si": 0.0, "O": 0.9, "Hf": 0.09, "C": 0.0}, "lowest_empty_state_shares": {"Si": 0.2, "O": 0.69, "Hf": 0.02, "C": 0.09}, "threshold_shift_V": -1.391, "largest_force_left_eV_per_angstrom": 1.994, "dopants": {"C": {"effective_coordination_number": 2.0, "oxygen_bond_angstrom": 1.163, "share_of_its_oxygens_on_Si": 0.0, "share_of_its_oxygens_on_Hf": 0.04}}, "Si_O_Si_bridges": 48, "oxygens_on_one_Si": 0, "O_O_bonds": 0}, "structure_from_the_learned_potentials": {"cell_angstrom": [10.5, 10.5, 32.0], "elements": "Si O O Si O O Si O O O O O O O O O O O Si Si O Si O O O O Si Si O O Si O O Si Si O Si O Si Si O O O O Si Si O O O O O O O Si Si O O O Si Si Si O O Si O O O Si O O O Si O O O O Hf O O O O Hf O O O O Hf O O O O O O Hf O Hf O O Hf O O O O Hf Hf Hf Hf Hf O Hf Hf Hf Hf O Hf Hf Hf O Hf O O O O Hf O Hf O O O O O O O O O O Hf O O Hf O Hf O O O C C O O C C O C O C O O C O O O C O C O C O O O C O O O O O C O O O O", "tags": "001001101000110110010000100110111011001001111000011011011100100101110101111211211112112222121222212212221121211121221122111221112212122211222112111111111111111111111111111111111111", "positions_angstrom": [[9.808, 4.388, 5.952], [6.827, 3.411, 7.746], [9.735, 6.652, 12.011], [0.954, 9.727, 6.4], [6.502, 7.398, 5.404], [4.893, 6.727, 9.827], [2.994, 4.508, 9.114], [2.878, 5.903, 8.308], [8.611, 7.609, 9.73], [0.759, 0.532, 5.414], [5.803, 4.938, 5.956], [9.678, 7.114, 7.408], [5.343, 5.59, 12.169], [4.337, 1.099, 11.516], [9.866, 4.404, 7.567], [3.034, 8.353, 9.151], [9.648, 1.267, 11.886], [4.779, 7.23, 7.241], [6.358, 0.833, 6.388], [8.66, 0.216, 11.117], [8.28, 4.0, 5.558], [10.03, 7.358, 5.844], [0.396, 3.266, 5.46], [7.738, 0.859, 7.286], [6.34, 4.479, 10.038], [0.888, 8.255, 5.718], [6.811, 3.658, 6.15], [9.689, 7.889, 10.936], [2.431, 9.873, 11.207], [4.859, 0.7, 7.104], [10.452, 4.033, 9.002], [3.097, 7.293, 11.597], [6.097, 2.948, 12.141], [3.263, 0.778, 7.538], [5.82, 3.381, 8.982], [3.286, 4.818, 10.694], [3.914, 7.117, 8.584], [10.159, 9.804, 7.422], [5.874, 1.584, 11.258], [6.037, 6.415, 6.599], [4.265, 3.652, 8.565], [10.455, 3.849, 12.109], [5.957, 1.932, 9.676], [1.561, 3.838, 8.923], [4.162, 6.119, 11.158], [0.844, 1.93, 6.265], [7.196, 6.24, 7.758], [6.655, 10.052, 5.407], [10.175, 5.834, 5.278], [1.704, 1.89, 11.262], [9.873, 5.199, 9.975], [2.39, 1.992, 6.828], [0.727, 8.069, 10.436], [2.899, 0.862, 10.767], [7.415, 8.677, 5.801], [9.104, 9.237, 11.629], [10.031, 2.702, 9.83], [3.119, 0.946, 9.155], [9.21, 0.554, 7.933], [8.287, 7.394, 8.176], [0.144, 2.404, 11.308], [6.299, 2.237, 5.543], [8.869, 8.301, 5.157], [2.306, 8.378, 10.621], [10.222, 1.77, 7.464], [7.979, 4.794, 12.022], [7.094, 0.527, 11.513], [6.449, 4.463, 11.65], [7.6, 8.695, 7.443], [8.93, 0.296, 9.509], [2.43, 9.941, 7.068], [9.512, 5.101, 11.569], [2.566, 2.774, 22.495], [1.026, 0.255, 21.169], [7.985, 3.123, 21.092], [6.301, 9.042, 26.832], [6.294, 4.256, 21.531], [2.388, 3.878, 13.93], [2.802, 9.044, 26.834], [9.755, 5.496, 23.09], [5.974, 0.047, 15.176], [9.783, 9.44, 21.61], [9.79, 0.261, 23.18], [4.547, 6.639, 24.83], [9.982, 2.782, 22.562], [1.053, 5.228, 21.242], [4.546, 2.641, 26.406], [9.799, 6.603, 26.791], [1.049, 9.363, 25.021], [2.799, 3.789, 26.843], [8.123, 0.339, 21.213], [6.297, 1.348, 26.777], [4.527, 0.229, 21.222], [2.8, 10.478, 25.3], [1.041, 1.393, 24.821], [6.301, 10.479, 25.304], [4.545, 1.388, 24.82], [6.277, 8.113, 22.906], [9.8, 10.483, 25.307], [9.801, 9.046, 26.839], [7.98, 5.606, 21.219], [4.55, 9.361, 25.015], [8.05, 1.392, 24.825], [4.551, 7.895, 26.41], [1.047, 1.488, 22.783], [8.064, 1.712, 22.667], [1.047, 2.641, 26.411], [2.987, 4.437, 21.44], [6.294, 3.79, 26.834], [1.026, 6.84, 22.681], [8.013, 6.958, 22.729], [9.616, 4.399, 21.39], [8.052, 7.895, 26.411], [9.805, 8.017, 23.041], [6.297, 5.229, 25.31], [2.798, 5.23, 25.316], [4.593, 6.937, 22.753], [6.302, 5.533, 23.166], [1.05, 7.897, 26.416], [9.797, 1.35, 26.781], [2.805, 8.012, 22.827], [2.799, 0.274, 23.151], [8.097, 8.358, 21.157], [9.799, 5.233, 25.317], [8.052, 6.641, 24.829], [2.71, 9.461, 21.421], [6.288, 2.795, 22.938], [6.326, 0.307, 23.106], [8.05, 4.115, 25.024], [8.053, 9.364, 25.018], [2.838, 5.505, 23.134], [2.8, 6.602, 26.787], [0.622, 6.396, 17.697], [2.795, 1.348, 26.772], [1.048, 4.116, 25.029], [6.302, 6.599, 26.781], [6.386, 9.604, 21.478], [0.922, 8.23, 21.126], [4.545, 4.112, 25.019], [8.047, 2.643, 26.411], [9.797, 3.792, 26.843], [4.52, 1.641, 22.633], [4.585, 3.11, 21.106], [1.045, 6.644, 24.833], [0.499, 2.991, 14.944], [4.858, 7.078, 14.959], [8.974, 7.307, 15.783], [4.942, 3.135, 16.204], [6.939, 1.72, 18.332], [10.414, 5.815, 18.39], [6.731, 0.664, 18.73], [4.799, 8.222, 21.024], [3.391, 5.859, 18.481], [4.627, 5.608, 21.239], [5.238, 10.315, 16.038], [2.874, 5.106, 19.217], [2.788, 3.762, 16.798], [9.319, 0.438, 16.029], [1.412, 9.598, 15.86], [4.534, 10.079, 16.935], [1.563, 1.376, 18.305], [6.879, 4.655, 18.107], [3.974, 7.766, 14.66], [1.431, 3.441, 14.416], [9.449, 0.726, 17.153], [2.053, 10.467, 15.438], [6.213, 4.561, 19.064], [0.342, 2.798, 19.67], [3.889, 6.543, 17.712], [3.857, 3.438, 16.471], [6.497, 10.094, 19.14], [9.431, 6.561, 15.028], [9.188, 0.141, 14.921], [7.534, 4.755, 17.169], [2.694, 0.848, 15.038], [0.936, 2.072, 18.968], [3.68, 8.314, 20.06], [8.535, 8.025, 16.59], [9.693, 5.219, 19.089], [5.738, 6.399, 15.296]]}, "structure_after_r2SCAN": {"cell_angstrom": [10.5, 10.5, 32.0], "elements": "Si O O Si O O Si O O O O O O O O O O O Si Si O Si O O O O Si Si O O Si O O Si Si O Si O Si Si O O O O Si Si O O O O O O O Si Si O O O Si Si Si O O Si O O O Si O O O Si O O O O Hf O O O O Hf O O O O Hf O O O O O O Hf O Hf O O Hf O O O O Hf Hf Hf Hf Hf O Hf Hf Hf Hf O Hf Hf Hf O Hf O O O O Hf O Hf O O O O O O O O O O Hf O O Hf O Hf O O O C C O O C C O C O C O O C O O O C O C O C O O O C O O O O O C O O O O", "tags": "001001101000110110010000100110111011001001111000011011011100100101110101111211211112112222121222212212221121211121221122111221112212122211222112111111111111111111111111111111111111", "positions_angstrom": [[9.808, 4.388, 5.952], [6.827, 3.411, 7.746], [9.718, 6.643, 12.025], [0.954, 9.727, 6.4], [6.502, 7.398, 5.404], [4.889, 6.718, 9.827], [2.995, 4.508, 9.113], [2.878, 5.903, 8.308], [8.614, 7.59, 9.732], [0.759, 0.532, 5.414], [5.803, 4.938, 5.956], [9.678, 7.114, 7.408], [5.349, 5.576, 12.166], [4.338, 1.083, 11.509], [9.866, 4.404, 7.567], [3.03, 8.346, 9.159], [9.651, 1.262, 11.878], [4.779, 7.23, 7.241], [6.358, 0.833, 6.388], [8.663, 0.211, 11.115], [8.28, 4.0, 5.558], [10.03, 7.358, 5.844], [0.396, 3.266, 5.46], [7.738, 0.859, 7.286], [6.34, 4.468, 10.042], [0.888, 8.255, 5.718], [6.811, 3.658, 6.15], [9.684, 7.875, 10.944], [2.424, 9.866, 11.203], [4.859, 0.7, 7.104], [10.458, 4.033, 9.003], [3.104, 7.292, 11.602], [6.09, 2.935, 12.136], [3.263, 0.778, 7.538], [5.821, 3.378, 8.983], [3.287, 4.822, 10.691], [3.914, 7.117, 8.584], [10.159, 9.804, 7.422], [5.872, 1.572, 11.255], [6.037, 6.415, 6.599], [4.265, 3.652, 8.565], [10.471, 3.839, 12.129], [5.95, 1.93, 9.675], [1.565, 3.834, 8.918], [4.167, 6.118, 11.168], [0.844, 1.93, 6.265], [7.196, 6.24, 7.758], [6.655, 10.052, 5.407], [10.175, 5.834, 5.278], [1.711, 1.885, 11.259], [9.892, 5.192, 9.994], [2.39, 1.992, 6.828], [0.727, 8.043, 10.454], [2.898, 0.851, 10.767], [7.415, 8.677, 5.801], [9.102, 9.229, 11.618], [10.039, 2.706, 9.838], [3.118, 0.938, 9.155], [9.21, 0.554, 7.933], [8.287, 7.394, 8.176], [0.153, 2.402, 11.318], [6.299, 2.237, 5.543], [8.869, 8.301, 5.157], [2.304, 8.369, 10.628], [10.222, 1.77, 7.464], [7.985, 4.77, 12.015], [7.097, 0.521, 11.499], [6.45, 4.448, 11.653], [7.6, 8.695, 7.443], [8.932, 0.294, 9.508], [2.43, 9.941, 7.068], [9.522, 5.084, 11.587], [3.438, 2.482, 22.931], [1.92, -0.091, 21.722], [8.909, 2.833, 21.665], [7.234, 8.811, 27.412], [7.228, 3.976, 22.156], [2.797, 3.862, 14.112], [3.736, 8.814, 27.414], [10.672, 5.201, 23.692], [6.906, -0.413, 14.794], [10.693, 9.139, 22.163], [10.713, -0.025, 23.757], [5.48, 6.408, 25.409], [10.924, 2.456, 23.112], [1.974, 4.894, 21.791], [5.479, 2.41, 26.985], [10.732, 6.372, 27.37], [1.982, 9.133, 25.6], [3.732, 3.559, 27.423], [9.025, 0.036, 21.758], [7.23, 1.118, 27.356], [5.521, 0.057, 21.706], [3.733, 10.248, 25.88], [1.974, 1.163, 25.4], [7.234, 10.249, 25.883], [5.478, 1.158, 25.4], [7.262, 7.827, 23.628], [10.734, 10.252, 25.886], [10.734, 8.816, 27.418], [8.926, 5.309, 21.79], [5.483, 9.131, 25.594], [8.983, 1.162, 25.404], [5.484, 7.664, 26.99], [2.03, 1.095, 23.301], [8.99, 1.396, 23.199], [1.98, 2.41, 26.99], [3.918, 4.197, 22.019], [7.227, 3.559, 27.413], [1.933, 6.59, 23.214], [8.944, 6.674, 23.305], [10.563, 4.084, 22.014], [8.985, 7.665, 26.991], [10.712, 7.752, 23.655], [7.23, 4.999, 25.889], [3.731, 5.0, 25.896], [5.507, 6.753, 23.29], [7.258, 5.26, 23.763], [1.983, 7.667, 26.995], [10.73, 1.12, 27.361], [3.656, 7.648, 23.237], [3.758, 0.072, 23.785], [8.969, 8.049, 21.754], [10.732, 5.002, 25.897], [8.986, 6.411, 25.408], [3.716, 8.989, 21.512], [7.218, 2.5, 23.516], [7.233, 0.02, 23.704], [8.983, 3.885, 25.603], [8.986, 9.133, 25.598], [3.784, 5.18, 23.72], [3.733, 6.372, 27.366], [1.397, 6.423, 18.275], [3.728, 1.117, 27.351], [1.982, 3.886, 25.608], [7.236, 6.369, 27.361], [7.215, 9.236, 22.108], [1.684, 7.827, 21.64], [5.478, 3.882, 25.598], [8.98, 2.413, 26.99], [10.73, 3.562, 27.422], [5.406, 1.345, 23.165], [5.518, 2.884, 21.694], [1.978, 6.413, 25.412], [1.058, 2.733, 15.156], [5.665, 6.609, 14.918], [9.763, 6.651, 15.567], [6.05, 2.519, 16.157], [7.201, 1.221, 18.843], [11.309, 5.74, 18.996], [7.238, 0.155, 19.28], [5.64, 8.076, 21.74], [4.454, 6.006, 19.048], [5.592, 5.367, 21.809], [6.24, 10.01, 15.746], [3.777, 5.324, 19.732], [3.972, 3.053, 17.042], [9.827, 0.159, 15.867], [1.978, 8.96, 15.897], [5.587, 9.932, 16.706], [2.078, 0.812, 18.754], [7.865, 4.269, 18.642], [4.867, 7.429, 14.716], [1.925, 3.302, 14.633], [9.621, 0.425, 16.996], [2.579, 9.835, 15.434], [7.142, 4.2, 19.555], [1.21, 2.431, 20.19], [5.151, 6.504, 18.269], [5.009, 2.782, 16.592], [7.291, 9.56, 19.682], [10.304, 5.826, 14.96], [10.055, -0.099, 14.74], [8.561, 4.343, 17.722], [3.17, 0.219, 14.962], [1.644, 1.587, 19.494], [3.761, 8.456, 19.785], [9.227, 7.464, 16.193], [10.682, 5.022, 19.678], [6.469, 5.796, 15.123]]}, "run_times": ["melt and quench of 2 cells with the learned potential PET-MAD, 64 runs (180 atoms): 2,877 to 6,051 s each on 4 vCPUs (AMD EPYC, Intel Xeon).", "r²SCAN relaxation, 117 runs (180 atoms): 285 to 1,718 s each on 16 vCPUs (AMD EPYC, Intel Xeon).", "HSE06 single point, 3 runs (180 atoms): 545 to 676 s each on 16 vCPUs (AMD EPYC).", "r²SCAN relaxation, 4 runs (180 atoms): 902 to 1,943 s each on 16 vCPUs (AMD EPYC, Intel Xeon)."]}